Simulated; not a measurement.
{"formula": "Y6CuAg5", "space_group": "Immm", "property": "plasma frequency and Fermi velocity", "method": {"name": "r²SCAN", "program": "The DFT code and BoltzTraP2 26.3.1", "known_error": "In our tests on 28 metals, its plasma frequencies missed the measured ones by 13% in the median and were mostly too high, most of all in the magnets Fe and FeSn, at 1.7 and 2.6 times the measured."}, "notes": ["BoltzTraP2 interpolated the bands from 12926 irreducible k-points. The sums over the Fermi surface are at 300 K, without spin–orbit coupling. The plasma frequency is Drude's, unscreened. All electrons are taken to have one mean free path λ, which isn't calculated. Correlations that make electrons heavier are left out."], "structure": {"cell": {"a": 5.095, "b": 7.197, "c": 15.271}, "sites": [["Y", "4g", 0, 0.2423, 0], ["Y", "8l", 0, 0.2539, 0.3365], ["Cu", "2b", 0, 0.5, 0.5], ["Ag", "2c", 0.5, 0.5, 0], ["Ag", "4i", 0, 0, 0.1701], ["Ag", "4j", 0.5, 0, 0.3328]], "relaxed_in": "r²SCAN", "starting_structure": "a calculated one from the Alexandria database"}, "values": {"plasma_frequency_eV": 4.63, "rms_fermi_velocity_1e5_m_per_s": 5.86, "resistivity_times_mean_free_path_1e-16_ohm_m2": 13.9, "lowest_plasma_frequency_eV": 4.59, "highest_plasma_frequency_eV": 4.66, "resistivity_times_mean_free_path_along_best_axis_1e-16_ohm_m2": 13.7, "resistivity_times_mean_free_path_along_worst_axis_1e-16_ohm_m2": 14.0}, "ground_state": {"method": "r²SCAN", "program": "dft", "energy_above_hull_meV_per_atom": 8, "magnetic_order": "none"}, "notes_on_the_results": {"notes": ["The plasma frequency is 4.66 eV along a, 4.63 along c and 4.59 along b, with a root mean square of 4.63. On their own k-mesh, these sums have 0.56 states per eV and atom at the Fermi level.", "The resistivity times λ is 13.7 × 10⁻¹⁶ Ω m² along a, 14.0 along c and 14.0 along b, with a harmonic mean of 13.9."]}, "run_times": {"this_property": ["r²SCAN single point with band energies, 35 runs (12 atoms, 160 k-points): from 10 s (bands at 50 k-points) to 61 s (bands at 862 k-points) on 16 vCPUs (AMD EPYC), summing to 22 min.", "BoltzTraP2, band interpolation and Boltzmann transport, 5 runs (12 atoms, 9 bands): from 4 s (50 irreducible k-points) to 31 s (2,236 irreducible k-points) on 4 vCPUs (AMD EPYC), summing to 53 s.", "BoltzTraP2, band interpolation and Boltzmann transport, 2 runs (12 atoms, 9 bands): 2.1 min (6,084 irreducible k-points) and 10 min (12,926 irreducible k-points) on 32 vCPUs.", "Together these used 12 vCPU-hours."]}}